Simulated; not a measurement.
{"formula": "PdH", "space_group": "Fm-3m", "property": "relaxed structure and ground state", "method": {"name": "rev-vdW-DF2", "program": "VASP 6.6.1", "in_general": "The crystal is relaxed with density functional theory in VASP, a plane-wave PAW code, using rev-vdW-DF2, a nonlocal van der Waals functional, with spin. DFT starts from a learned potential's guess (PET-MAD or PET-OMat) where that lies near the starting structure, and from the starting structure too where the guess goes far. A few collinear magnetic orders are tried wherever a moment survives, and the relaxation keeps the starting symmetry unless such an order lowers it. All this is at 0 K, for perfectly ordered crystals, without zero-point energy, spin–orbit coupling or a Hubbard U. VASP gives the energies, forces and stresses, and our own optimiser moves the atoms and the cell, with the stress corrected for the finite cutoff."}, "structure": {"cell": {"a": 4.109}, "sites": [["Pd", "4a", 0, 0, 0], ["H", "4b", 0.5, 0.5, 0.5]], "relaxed_in": "rev-vdW-DF2", "starting_structure": "a measured one from the Crystallography Open Database", "before_relaxation": {"space_group": "Fm-3m", "cell": {"a": 4.085}, "sites": [["Pd", "4a", 0, 0, 0], ["H", "4b", 0.5, 0.5, 0.5]]}}, "values": {"volume_Å3_per_atom": 8.67, "density_g_per_cm3": 10.28, "formation_energy_eV_per_atom": -0.049, "band_gap_eV": 0.0, "magnetic_order": "none"}, "measured": ["Measured at an unlisted temperature: a = 4.085 Å (Schirber and Morosin, Physical Review B 12, 117, 1975; COD 1539199). The relaxed volume is 1.8% larger."], "notes_on_the_results": {"notes": ["Relaxed PdH: space group Fm-3m, 2 atoms in the primitive cell, 8.67 Å³ per atom, 10.28 g/cm³", "Neighbours: Pd has 6 H at 2.05 Å and 12 Pd at 2.91 Å [PdH₆ octahedron]. H has 6 Pd at 2.05 Å.", "Formation energy: −0.049 eV per atom, from fcc Pd (space group Fm-3m, ferromagnetic in rev-vdW-DF2, unlike the real metal) and H₂ molecules.", "Magnetism: no moments. No lower state came from starting with parallel spins.", "Band gap (rev-vdW-DF2): none, so it is a metal. The density of states at the Fermi level, averaged over about 0.1 eV, is 0.24 per eV per atom."]}, "run_times": {"this_calculation": ["VASP, rev-vdW-DF2 single point, 3 runs (2 atoms, light settings): from 11 s (13×13×13 k-mesh) to 28 s (7×7×7 k-mesh, spin-polarised) on 16 vCPUs, summing to 55 s.", "The learned potential PET-OMat, finite-difference Hessian to precondition DFT's relaxation, 2 runs (2 atoms): 8 to 9 s each on 4 vCPUs (Intel Xeon).", "VASP, rev-vdW-DF2 relaxation, 2 runs (2 atoms, 3 steps): 38 s (18×18×18 k-mesh) and 45 s (14×14×14 k-mesh) on 16 vCPUs.", "VASP, rev-vdW-DF2 single point with band energies (2 atoms, 14×14×14 k-mesh, bands at 199 k-points): 22 s on 16 vCPUs (AMD EPYC).", "Together these used 44 vCPU-minutes."]}}